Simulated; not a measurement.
{"material": "amorphous Ge₃₆In₅Se₅₉", "nominal_atomic_percent": {"Ge": 36.0, "In": 5.0, "Se": 59.0}, "how_its_cells_were_made": "A learned potential (a NEP) cooled 6 melts of about 100 atoms (starting temperature 1200 K) at 0.7 K/ps, under 0.3 GPa, and another, PET-MAD, annealed them. VASP, in r²SCAN+rVV10 without spin, then relaxed each glass's atoms and volume at 0 K. The melts were cooled under a load, which was chosen to bring six trial glasses near their measured densities. So fast a quench leaves more disorder than a real glass has, and the composition may really crystallise or unmix.", "cell": "Number 1 of 6. One cell's values scatter about the glass's.", "atoms_in_the_cell": {"Ge": 36, "In": 4, "Se": 59}, "structure": {"method": "A learned potential's quench, last relaxed in r²SCAN+rVV10 by our DFT code.", "cubic_cell_side_angstrom": 14.101, "positions_angstrom": {"Ge": [[1.37, 5.39, 10.5], [3.9, 3.83, 7.32], [8.3, 10.77, 11.83], [1.45, 11.23, 8.05], [9.86, 5.27, 9.94], [9.35, 11.4, 6.17], [1.63, 5.22, 2.09], [10.03, 7.3, 11.36], [11.05, 11.38, 3.0], [9.33, 1.77, 11.01], [11.63, 2.87, 3.01], [6.12, 6.46, 4.08], [11.61, 3.52, 6.3], [5.79, 1.76, 0.47], [1.25, 10.27, 13.01], [9.64, 0.83, 5.83], [12.74, 2.7, 13.24], [0.91, 13.06, 11.51], [4.75, 8.65, 1.46], [4.28, 7.11, 11.56], [2.61, 0.92, 8.67], [7.19, 7.76, 13.21], [3.87, 12.07, 1.2], [4.79, 7.47, 7.27], [8.84, 12.83, 8.97], [13.41, 8.84, 2.65], [14.08, 2.5, 2.74], [2.27, 8.88, 8.2], [12.47, 9.74, 5.86], [11.95, 3.94, 9.82], [10.77, 9.41, 14.09], [9.29, 2.43, 0.66], [4.53, 13.96, 2.59], [6.03, 3.12, 4.15], [12.89, 7.9, 8.96], [3.29, 13.31, 6.15]], "In": [[14.1, 13.28, 1.05], [4.96, 12.83, 12.98], [7.59, 4.56, 7.01], [1.47, 7.74, 14.01]], "Se": [[0.64, 3.27, 0.58], [6.67, 7.32, 1.92], [5.14, 1.28, 12.39], [9.67, 2.79, 7.46], [6.71, 13.9, 1.48], [8.3, 3.9, 11.11], [4.29, 5.03, 4.25], [8.96, 12.14, 3.95], [12.8, 11.71, 4.57], [4.18, 13.25, 8.39], [13.12, 10.36, 8.07], [4.58, 9.25, 8.78], [5.98, 2.48, 6.67], [7.25, 3.64, 0.68], [11.95, 8.59, 11.15], [11.58, 1.61, 10.27], [13.48, 7.86, 4.95], [10.73, 9.03, 2.52], [8.01, 8.59, 10.77], [9.41, 0.67, 13.15], [6.29, 11.66, 11.07], [2.67, 7.97, 2.29], [2.57, 7.12, 6.57], [10.11, 11.81, 10.65], [9.28, 6.34, 7.96], [1.02, 7.98, 10.17], [12.09, 1.38, 5.37], [2.46, 5.66, 12.76], [7.41, 11.56, 7.54], [2.04, 1.25, 6.37], [9.72, 7.0, 13.69], [4.48, 9.09, 13.24], [3.51, 2.8, 9.66], [3.89, 2.04, 1.92], [0.71, 0.33, 3.25], [6.22, 8.29, 5.57], [2.77, 11.49, 11.5], [11.37, 4.85, 4.37], [0.48, 0.11, 9.48], [5.24, 13.63, 4.83], [11.6, 12.48, 0.99], [13.21, 4.79, 11.68], [5.22, 10.67, 2.58], [7.77, 0.74, 9.52], [13.28, 4.24, 7.86], [9.76, 1.4, 2.75], [8.56, 10.66, 0.03], [1.6, 11.19, 1.26], [11.07, 4.03, 0.7], [7.95, 5.0, 4.41], [5.5, 5.54, 8.48], [13.57, 6.66, 1.34], [13.41, 11.41, 12.08], [1.1, 0.54, 13.21], [0.97, 4.02, 4.2], [6.07, 5.74, 12.41], [2.08, 11.37, 5.63], [10.68, 13.05, 7.39], [10.17, 9.21, 6.22]]}}, "density": {"method": "The volume that VASP's r²SCAN+rVV10 gave after the learned potential's quench.", "known_error": "It was about 4% under the measured density in 32 chalcogenide glasses and films.", "g_per_cm3": 4.58}, "thermal_conductivity": {"method": "Calculated by the harmonic theory of Allen and Feldman, in r²SCAN+rVV10 without spin, by our plane-wave PAW DFT code. That relaxed the cell's atoms again at its volume, to 0.003 eV/Å, and found its force constants by perturbation theory, at 300 eV and Γ. They were interpolated to 4×4×4 wavevectors, with the long-ranged forces of the Born charges. A mode's diffusivity sums its couplings to the others by the heat flux, and we gave that sum's delta function a Gaussian's standard deviation of 0.42 meV, which is four spacings of the lower half of the modes. The modes have Bose–Einstein statistics, and the structure is frozen at every temperature. Anharmonicity, the long free paths of sound waves, any electrons' heat and a film's interfaces are left out.", "known_error": "It usually reads low, and it failed its check on changes. For about 35 chalcogenide glasses and films at room temperature, it gave a median of about 0.75 of the measured value, and 0.6 to 1.15 for eight in ten. Most bulk selenides read about 0.7, as did Ge₂Sb₂Te₅, the best-measured film, while one laboratory's films and two Te-rich glasses mostly read high. It followed the changes among bulk Ge–Ga–Se glasses, but among like tellurides it did worse than assuming none. Other temperatures are unchecked, and many such glasses soften or crystallise below 600 K.", "at_300_k_w_per_m_k": 0.181, "along_x_y_and_z_at_300_k_w_per_m_k": [0.149, 0.18, 0.215], "by_temperature_w_per_m_k": {"100 K": 0.158, "150 K": 0.171, "200 K": 0.177, "250 K": 0.18, "300 K": 0.181, "400 K": 0.183, "500 K": 0.184, "600 K": 0.184}}, "dielectric_response": {"method": "Perturbation theory in r²SCAN+rVV10 by our DFT code, on one shifted k-point, with the ions' part from the harmonic modes at Γ. One soft mode can dominate that part in a cell.", "known_error": "These weren't checked against measurements, and defect levels in a quenched cell's gap can inflate them. In 99 chalcogenide cells the electronic constant was a median 6% above that of a method in VASP, and the static one 9%.", "electronic_dielectric_constant": 7.71, "static_dielectric_constant": 13.1, "mean_born_charges_e": {"Ge": 2.27, "In": 2.8, "Se": -1.58}}, "run_times": ["r²SCAN+rVV10 relaxation, perturbation theory with a field and Allen–Feldman sums in our DFT code (99 atoms): 1,001 s on 16 vCPUs (AMD EPYC)."]}